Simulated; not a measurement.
{"formula": "Ba2SrAl", "space_group": "P4/mmm", "property": "Bader charges", "method": {"name": "r²SCAN, with Bader's analysis of the density", "program": "our DFT code", "known_error": "In our tests on over 100 crystals, our DFT code's and VASP's mean charges of an element differed by 0.01 e in the median, and by about 0.3 e at most, in perchlorates, where our DFT code's match a calculation with all the electrons."}, "notes": ["A Bader charge is not an oxidation state: in a salt it's usually smaller, and in an alloy it also counts how the atoms share the space.", "Our own script averages the atoms' charges, and gives any maximum of the density on a bond between two like atoms of a non-metal or metalloid to those atoms.", "Electrons between the atoms, as in an electride, count as an atom's unless the density has a maximum there."], "structure": {"cell": {"a": 4.259, "c": 10.659}, "sites": [["Ba", "2g", 0, 0, 0.3213], ["Sr", "1c", 0.5, 0.5, 0], ["Al", "1d", 0.5, 0.5, 0.5]], "relaxed_in": "r²SCAN", "starting_structure": "a calculated one from the Alexandria database"}, "values": {"mean_charges_e": {"Ba": 0.89, "Sr": -0.16, "Al": -1.62}, "mean_basin_volumes_Å3": {"Ba": 38.3, "Sr": 65.4, "Al": 51.4}}, "ground_state": {"method": "r²SCAN", "program": "our DFT code", "energy_above_hull_meV_per_atom": 72, "magnetic_order": "none"}, "run_times": {"this_property": ["Our DFT code, r²SCAN single point with Bader charges (4 atoms, 1,152 k-points): 17 s on 4 vCPUs (AMD EPYC)."]}}